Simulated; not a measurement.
{"formula": "NaAg(NO3)2", "space_group": "C2/c", "property": "band gap", "method": {"name": "HSE06, without phonons or spin–orbit coupling, but for the values that name the coupling", "program": "dft", "known_error": "In our tests on crystals other than halides to which it gave 4 to 6 eV, HSE06 missed 14 measured band gaps by 0.4 eV on average, nearly always too narrow, and 28 edges of absorption by as much, either way."}, "notes": ["Coordinates of k are in the reciprocal axes of the conventional cell."], "structure": {"cell": {"a": 8.449, "b": 10.009, "c": 6.179, "beta": 103.99}, "sites": [["Na", "4e", 0, 0.1359, 0.25], ["Ag", "4e", 0, 0.6148, 0.25], ["N", "8f", 0.2448, 0.1137, 0.7481], ["O", "8f", 0.1275, 0.1744, 0.6266], ["O", "8f", 0.1359, 0.3233, 0.1387], ["O", "8f", 0.2428, 0.0122, 0.2564]], "relaxed_in": "r²SCAN", "starting_structure": "a calculated one from the Alexandria database"}, "values": {"band_gap_eV": 4.01, "gap_type": "direct", "valence_top_at": "zone-boundary point k = (0, 1, 0)", "conduction_bottom_at": "zone-boundary point k = (0, 1, 0)", "least_direct_gap_eV": 4.01, "band_gap_with_spin_orbit_eV": 3.97}, "ground_state": {"method": "r²SCAN", "program": "dft", "energy_above_hull_meV_per_atom": 10, "band_gap_eV": 2.59, "magnetic_order": "none"}, "notes_on_the_results": {"notes": ["The valence bands are as high at a point near k = (0.85, 0, −0.15), to within 0.01 eV.", "The gap with spin–orbit coupling is HSE06's, less the 0.04 eV that the coupling takes from the gap in r²SCAN on this structure."]}, "run_times": {"this_property": ["HSE06 single point with band energies (20 atoms, 48 k-points, bands at 5 k-points): 46 s on 16 vCPUs (Intel Xeon).", "r²SCAN+SOC single point with band energies (20 atoms, 40 k-points, with a search for the band edges over many further k-points): 19 s on 16 vCPUs (Intel Xeon).", "Together these used 17 vCPU-minutes.", "Of these, the runs added for a study of the band edges with spin–orbit coupling (methods run: r²SCAN+SOC) used 5.1 vCPU-minutes.", "A calculation may also rest on runs that weren't added for it."]}}